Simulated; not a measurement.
{"fragment": "Pt(MeCp)(CH3)3", "formula": "PtC9H16", "covered_by": "N(CH3)2*, 6 in the cell, or 3.8 a nm²", "abbreviations": {"MeCp": "methylcyclopentadienyl, C6H7"}, "face": "PtSi(011)", "about": "Part of a network of reactions for the thermal atomic layer deposition of PtSi on itself. The slab was cut from the crystal at rev-vdW-DF2's lattice (a = 5.657, b = 3.626, c = 5.967 Å), and is 8.2 Å thick, with its lowest 50% of atoms held and Si outermost. In rev-vdW-DF2 it had the lowest surface energy of 37 endings of 9 low-index faces that aren't polar, each in its smallest cell, at chemical potentials midway between those of the film's equilibria with its two neighbouring solids. In rev-vdW-DF2's tests of this slab with Cl, CO and an adatom, a finer k-mesh than the energies' moved an energy of adsorption by up to 0.02 eV (1.4%), and more held layers by 0.11 eV (9.7%), where the percentages are of those energies' mean size.", "method": "Plane-wave PAW DFT in our DFT code. rev-vdW-DF2 made the structures and vibrations, from starts that learned potentials proposed, and r²SCAN+rVV10, optB88-vdW and RPBE are single points on those structures. optB88-vdW is close kin to rev-vdW-DF2, so their agreement shows little. RPBE has no dispersion, so it binds large fragments too weakly, to the slab and to each other. A star marks what is adsorbed. Energies are electronic, with no zero-point energy unless they say so. PET-MAD ran with D3 dispersion. The slab is Pt48Si48, with its lowest 48 atoms held, in a cell of 1.58 nm² by 30 Å, with a dipole correction. Its k-mesh is 2×2 shifted for structures and 2×2 shifted for energies, which are extrapolated from a Gaussian smearing of 0.2 eV. Each energy had a search for lower electronic states. rev-vdW-DF2's also tested for a magnet, and the other methods have spin only where it found one. In a bond or a structure the slab's atoms are marked (s) and the layer's (l), and z is from the slab's highest atom under the layer alone. Atoms count as bonded within 1.22 times the sum of their covalent radii plus 0.1 Å, and hollows of different stacking aren't told apart. Wavenumbers are with the slab held still, so by the reduced mass the stretch of a bond to one of its atoms is too low, by up to about half where that atom is much the lighter. The layer is held still too, so the stretch of a heavy atom's bond to one of its light atoms can be several times too low. The layer's copies are spectators, and whatever the equation names is added to them. Every structure has that same count, which stay whole on the slab but are arranged anew, and its energy is taken against the layer alone, as its own search arranged it, which needn't be the lowest way. What is added can squeeze the spectators into the rest of a small cell, which can cost more than on a wide face at this coverage. Only a metal atom that is added, bare or in a complex, may bond to spectators, and not if one of its ligands is their like. Any other bond to one counts as another species, and so as another step. Whether such a layer would form, or last at a process's temperature, isn't tested here.", "the_layer_alone_in_rev-vdW-DF2": {"copies_by_their_bonds": {"N to 1 Si": 6}}, "known_errors": ["Against 9 binding energies of H, O and small molecules on Ru, Rh and Ir, derived from measurements, the mean absolute error was 0.33 eV (29% of the mean size) in rev-vdW-DF2, 0.49 (43%) in r²SCAN+rVV10, 0.33 (29%) in optB88-vdW and 0.29 (25%) in RPBE. In rev-vdW-DF2, all of them were too strong. RPBE's error is mostly that of NH₃ and two alkanes, which it binds too weakly or not at all. In rev-vdW-DF2, 7 differences between them of over 0.2 eV (0.61 on average) were 25% off, and 100% had the right sign. So rev-vdW-DF2 missed our pass mark (0.2 eV and 25%, with differences under 50% off and 85% right in sign). Trends between faces are barely tested. No measured case had a halogen, a precursor or a large ligand, or was on Mo or a compound.", "In all 26 whole reactions that were checked against tabulated enthalpies (of metal halides, carbonyls and RuO₄), all four methods put the way from the gaseous precursor to the film too far uphill, by a mean 1.6 to 1.9 eV a molecule (47% to 57% of the mean size). Their spread doesn't show this error, and how it's shared among the steps is unknown.", "That check is of clean faces. Among spectators only two values were checked, water's binding among O on Ru and CO's barrier to burning among O on Rh (with 0.44 of a layer, against the measured 0.5), and the mean absolute error was 0.18 eV (20% of the mean size) in rev-vdW-DF2, 0.33 (37%) in r²SCAN+rVV10, 0.18 (21%) in optB88-vdW and 0.27 (30%) in RPBE. These are too few for a pass.", "A lower arrangement may exist. A fragment that is no step's reactant has seldom had such a start.", "Of 161 random states and tops on covered faces, a search twice as long from another seed found one lower by over 0.1 eV for 29 (18%), by 1.12 eV at most, and only a higher one for 25. It found one for 1 of the 2 that had none.", "In 14 random cases with no spin in the narrower cells, VASP's r²SCAN+rVV10 gave the saddles' heights over their two ends within 0.008 eV of this program's on average (1.0% of their mean size), and 0.04 eV at worst."], "search": "The learned potential PET-MAD relaxed 56 starts, and then 32 changes to the lowest. The starts brought the free molecule down onto the layer or into a hole in it, or took its poses from the clean face, so a lower form may lie behind a barrier. Some were set aside, as a spectator broke up (4 starts). Another learned potential relaxed the lowest again. DFT relaxed 5 of the proposed structures.", "reaction": "Pt(MeCp)(CH3)3(g) → Pt(MeCp)(CH3)3*", "its_energy_eV": {"covered": {"rev-vdW-DF2": -0.51, "r²SCAN+rVV10": -0.6, "optB88-vdW": -0.72, "RPBE": 0.35, "range": "1.07 eV, 196% of their mean size (0.21 eV without RPBE)", "signs": "differ, but only by RPBE's"}, "clean": {"rev-vdW-DF2": -1.02, "r²SCAN+rVV10": -1.26, "optB88-vdW": -1.12, "RPBE": 0.07}}, "rise_from_the_clean_face_eV": {"rev-vdW-DF2": 0.51, "r²SCAN+rVV10": 0.66, "optB88-vdW": 0.4, "RPBE": 0.28, "range": "0.38 eV, 82% of their mean size (0.26 eV without RPBE)", "signs": "agree"}, "in_rev-vdW-DF2": {"bonded": "it lies clear of the slab", "bonded_on_the_clean_face": "C to 1 Si", "bonds_to_the_slab_Å": "none, and the nearest contact is 3.43 Å", "own_bonds_Å": {"Pt1–C2": 2.07, "Pt1–C6": 2.07, "Pt1–C10": 2.07, "Pt1–C18": 2.37, "C14–C18": 1.49, "Pt1–C19": 2.35, "C18–C19": 1.43, "Pt1–C21": 2.34, "C19–C21": 1.44, "Pt1–C23": 2.32, "C21–C23": 1.42, "Pt1–C25": 2.33, "C18–C25": 1.43, "C23–C25": 1.44}, "bader_charge_e": -0.01, "bader_charges_e": {"Pt1": 0.49, "C2": -0.08, "C6": -0.08, "C10": -0.08, "C14": 0.05, "C18": -0.05, "C19": -0.11, "C21": -0.09, "C23": -0.09, "C25": -0.12}, "work_function_eV": {"the_layer_alone": 3.67, "with_it": 3.73}, "wavenumbers_cm-1": "20 25 34 48 54 55 70 104 113 122 124 153 165 179 227 232 258 270 289 314 338 538 540 548 571 587 621 757 782 806 811 824 827 836 851 855 858 880 918 963 1012 1015 1028 1059 1205 1207 1214 1221 1244 1330 1362 1375 1377 1407 1410 1411 1424 1427 1429 1437 1446 1468 2927 2930 2935 2943 2999 3012 3015 3018 3020 3024 3025 3028 3116 3135 3143 3150", "to_the_nearest_spectators_Å": ["H9–H(l) 2.40", "H20–C(l) 2.81", "C23–H(l) 2.85"], "structure_Å": "Pt1 0.00 0.00 5.95; C2 0.19 -1.98 6.54; H3 1.07 -2.12 7.18; H4 0.29 -2.61 5.65; H5 -0.71 -2.26 7.10; C6 1.83 -0.30 5.03; H7 2.40 0.64 5.02; H8 2.42 -1.08 5.54; H9 1.65 -0.62 3.99; C10 1.14 0.47 7.61; H11 2.05 -0.13 7.67; H12 1.42 1.54 7.54; H13 0.54 0.31 8.51; C14 -1.44 2.84 7.22; H15 -2.31 3.52 7.17; H16 -0.54 3.45 7.10; H17 -1.43 2.41 8.23; C18 -1.54 1.78 6.17; C19 -0.97 1.85 4.86; H20 -0.40 2.68 4.46; C21 -1.34 0.65 4.15; H22 -1.08 0.42 3.12; C23 -2.12 -0.15 5.03; H24 -2.55 -1.12 4.79; C25 -2.24 0.54 6.28; H26 -2.80 0.20 7.15; H(l) 0.22 -2.14 2.81; C(l) 1.58 2.36 2.49; H(l) -4.18 0.27 3.09"}, "notes": ["Pt(MeCp)(CH3)3* is bound differently on the clean face (C to 1 Si), so the two faces' values are of unlike states."], "run_times": ["a search for a fragment's layers with the learned potential PET-MAD (204 atoms): 10,237 s on 16 vCPUs (AMD EPYC).", "anneals by molecular dynamics, and relaxations with a learned potential, and not DFT (150 atoms): 107 s on one shared H100.", "relaxations with a learned potential, and not DFT, 2 runs (150 to 176 atoms): 2 to 4 s each on one shared H100.", "rev-vdW-DF2 relaxation of a slab in our DFT code, 9 runs (150 to 176 atoms): 152 to 769 s each on 16 vCPUs (AMD EPYC, Intel Xeon).", "rev-vdW-DF2 single point on a slab in our DFT code, with a search for lower electronic states, 4 runs (150 to 176 atoms): 44 to 1,252 s each on 16 vCPUs (AMD EPYC, Intel Xeon).", "a search for a fragment's poses with the learned potential PET-MAD (122 atoms): 1,236 s on 16 vCPUs (AMD EPYC).", "a search for a fragment's poses among spectators with the learned potential PET-MAD, 2 runs (176 atoms): 993 to 1,019 s each on 16 vCPUs (AMD EPYC).", "r²SCAN+rVV10 single point on a slab in our DFT code, with a search for lower electronic states, 2 runs (150 to 176 atoms): 237 to 517 s each on 16 vCPUs (AMD EPYC, Intel Xeon).", "optB88-vdW single point on a slab in our DFT code, with a search for lower electronic states, 2 runs (150 to 176 atoms): 64 to 76 s each on 16 vCPUs (AMD EPYC).", "RPBE single point on a slab in our DFT code, with a search for lower electronic states, 2 runs (150 to 176 atoms): 46 to 85 s each on 16 vCPUs (AMD EPYC).", "rev-vdW-DF2 force constants of an adsorbate by finite differences in our DFT code, 5 runs (176 atoms): 1,037 to 1,382 s each on 16 vCPUs (AMD EPYC, Intel Xeon)."]}